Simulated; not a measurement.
{"formula": "Ba5Fe4S11", "space_group": "Pmn2_1", "property": "band gap and magnetic moments under pressure", "method": {"name": "r²SCAN+rVV10, from cells of slightly less and more volume with the shape and atoms relaxed, at 0 K", "program": "dft", "known_error": "In our tests of r²SCAN on nine mostly stiff crystals without moments, the gap's dE/d ln V was on average 1.0 eV from the measured one and its dE/dP 7 meV per GPa, though a soft crystal's error per GPa can be many times that, and those tests say nothing of a magnet's slopes."}, "notes": ["The remaining notes are on the crystal's structure and ground state.", "Without a U, the gap in r²SCAN+rVV10 of a compound with moments on an open d shell can be several times too narrow.", "r²SCAN+rVV10 can choose the wrong magnetic order, or give one to a crystal that really has none."], "caution": "The crystal's structure or ground state is in some doubt; see the notes after the results.", "values": {"gap_slope_with_pressure_meV_per_GPa": -45.4, "gap_slope_with_log_volume_eV": 1.84, "least_direct_gap_slope_with_log_volume_eV": 1.84, "log_moment_slope_with_log_volume": 0.17, "hydrostatic_bulk_modulus_GPa": 40.5}, "structure": {"cell": {"a": 16.023, "b": 7.24, "c": 8.852}, "sites": [["Ba", "2a", 0, 0.0283, 0], ["Ba", "4b", 0.1729, 0.5253, 0.241], ["Ba", "4b", 0.196, 0.9792, 0.6231], ["Fe", "2a", 0, 0.0448, 0.3853], ["Fe", "2a", 0, 0.385, 0.546], ["Fe", "4b", 0.117, 0.523, 0.8508], ["S", "2a", 0, 0.0892, 0.6383], ["S", "2a", 0, 0.3389, 0.2976], ["S", "2a", 0, 0.5817, 0.9752], ["S", "4b", 0.1174, 0.9345, 0.2904], ["S", "4b", 0.1184, 0.5402, 0.5957], ["S", "4b", 0.1726, 0.2555, 0.9292], ["S", "4b", 0.2023, 0.7473, 0.9232]], "relaxed_in": "r²SCAN+rVV10", "starting_structure": "a measured one from the Crystallography Open Database"}, "ground_state": {"method": "r²SCAN+rVV10", "program": "dft", "energy_above_hull_meV_per_atom": 0, "band_gap_eV": 1.01, "magnetic_order": "antiferromagnetic"}, "notes_on_the_results": {"notes": ["With 2% less and more volume (steps of 0.02 in ln V), and the shape and atoms relaxed, in the same magnetic order, the pressure changes by +0.84 and −0.78 GPa, which is a bulk modulus of 40.5 GPa. Each 1% of volume changes a by 0.19%, b by 0.60% and c by 0.21%.", "The r²SCAN+rVV10 gap changes by −37 meV when squeezed and by +36 meV when stretched, so dE/d ln V is 1.84 eV and dE/dP is −45.4 meV per GPa.", "The gap stays direct, so the least direct gap has nearly the same slope.", "The integral of the spin density's size, which is 0.88 μB per atom, changes by −0.37% when squeezed and by +0.33% when stretched, so d ln m/d ln V is 0.17.", "The remaining notes are on the crystal's structure and ground state.", "A non-collinear magnetic order, of which none was calculated, is likely to be lower.", "In its magnetic order, a distortion shifts atoms by up to 0.03 Å, which is averaged out in the structure that is given."]}, "run_times": {"this_property": ["r²SCAN+rVV10 relaxation in a fixed cell, 9 runs (80 atoms, 24 k-points, spin-polarised): from 3.3 min (3 steps) to 7.8 min (5 steps) on 16 vCPUs (AMD EPYC), summing to 44 min.", "r²SCAN+rVV10 single point with band energies, 3 runs (80 atoms, 24 k-points, bands at 24 k-points, spin-polarised): 4.0 to 4.9 min each on 16 vCPUs (AMD EPYC), summing to 13 min.", "Together these used 15 vCPU-hours."]}}